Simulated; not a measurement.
{"material": "amorphous As₃₁Ge₇Se₆₂", "nominal_atomic_percent": {"As": 31.0, "Ge": 7.0, "Se": 62.0}, "how_its_cells_were_made": "A learned potential (a NEP) cooled 6 melts of about 100 atoms (starting temperature 1200 K) at 0.7 K/ps, under 0.3 GPa, and another, PET-MAD, annealed them. VASP, in r²SCAN+rVV10 without spin, then relaxed each glass's atoms and volume at 0 K. The melts were cooled under a load, which was chosen to bring six trial glasses near their measured densities. So fast a quench leaves more disorder than a real glass has, and the composition may really crystallise or unmix.", "cell": "Number 5 of 6. One cell's values scatter about the glass's.", "atoms_in_the_cell": {"As": 30, "Ge": 7, "Se": 60}, "structure": {"method": "A learned potential's quench, last relaxed in r²SCAN+rVV10 by our DFT code.", "cubic_cell_side_angstrom": 14.215, "positions_angstrom": {"As": [[12.83, 13.81, 11.94], [6.71, 2.71, 3.94], [10.19, 2.63, 1.25], [5.0, 0.58, 8.91], [6.94, 3.27, 7.21], [6.09, 8.08, 12.66], [5.15, 12.34, 4.61], [11.19, 6.64, 13.84], [8.1, 10.02, 7.32], [11.01, 6.05, 2.1], [4.36, 6.5, 8.05], [11.79, 11.73, 6.93], [3.18, 6.78, 4.41], [11.24, 9.14, 3.92], [5.95, 6.22, 1.79], [8.23, 4.52, 13.05], [4.49, 13.95, 1.46], [10.81, 10.48, 11.27], [4.62, 2.92, 0.74], [3.74, 11.53, 10.04], [1.51, 1.58, 1.72], [0.66, 7.71, 0.16], [12.92, 1.88, 3.55], [1.87, 9.22, 11.62], [14.11, 2.25, 10.04], [12.86, 4.25, 4.44], [8.77, 12.8, 5.37], [3.22, 9.37, 7.04], [10.62, 7.31, 9.24], [3.26, 11.83, 1.98]], "Ge": [[14.05, 7.45, 3.75], [12.17, 4.28, 7.81], [10.53, 12.29, 14.02], [3.17, 3.76, 9.59], [0.25, 12.88, 8.92], [6.8, 5.33, 10.17], [7.92, 13.88, 0.01]], "Se": [[7.92, 1.99, 0.6], [14.01, 3.6, 6.47], [12.95, 8.85, 2.17], [0.5, 10.64, 8.1], [12.37, 7.55, 5.39], [3.86, 7.34, 2.19], [8.6, 9.79, 10.32], [2.03, 7.47, 7.85], [0.99, 4.41, 10.29], [4.42, 5.49, 10.75], [7.71, 3.3, 10.96], [4.83, 9.68, 8.88], [13.47, 6.01, 13.37], [4.92, 7.88, 5.88], [5.7, 12.92, 10.23], [6.85, 4.74, 5.31], [3.44, 1.56, 10.45], [1.78, 8.73, 4.18], [13.44, 2.31, 1.26], [5.71, 13.38, 13.63], [10.65, 4.59, 12.7], [0.22, 9.82, 13.27], [6.98, 8.15, 0.65], [3.77, 4.19, 7.34], [1.74, 13.88, 0.4], [9.55, 7.8, 2.87], [10.45, 9.96, 13.55], [13.68, 1.8, 12.38], [10.19, 8.79, 7.26], [12.76, 6.45, 8.57], [5.29, 5.1, 13.98], [9.23, 2.42, 6.89], [1.44, 0.2, 7.52], [10.21, 4.52, 6.52], [12.08, 8.53, 10.72], [9.32, 13.52, 12.34], [7.24, 6.31, 8.17], [12.29, 13.64, 8.44], [10.52, 1.6, 3.4], [4.57, 3.5, 3.08], [11.16, 12.92, 4.96], [11.82, 2.91, 9.68], [2.86, 13.01, 4.05], [7.99, 6.75, 11.77], [2.33, 3.42, 0.31], [2.51, 7.25, 12.89], [3.7, 10.67, 12.31], [6.04, 1.44, 5.86], [13.95, 11.28, 5.96], [8.76, 12.34, 7.74], [8.17, 10.49, 4.91], [7.04, 10.26, 11.96], [3.55, 13.47, 7.39], [5.03, 10.5, 3.14], [0.72, 12.75, 11.24], [9.06, 12.6, 1.66], [12.77, 13.07, 0.01], [6.35, 13.83, 3.08], [0.48, 5.23, 3.17], [9.07, 4.65, 2.0]]}}, "density": {"method": "The volume that VASP's r²SCAN+rVV10 gave after the learned potential's quench.", "known_error": "It was about 4% under the measured density in 32 chalcogenide glasses and films.", "g_per_cm3": 4.33}, "thermal_conductivity": {"method": "Calculated by the harmonic theory of Allen and Feldman, in r²SCAN+rVV10 without spin, by our plane-wave PAW DFT code. That relaxed the cell's atoms again at its volume, to 0.003 eV/Å, and found its force constants by perturbation theory, at 300 eV and Γ. They were interpolated to 4×4×4 wavevectors, with the long-ranged forces of the Born charges. A mode's diffusivity sums its couplings to the others by the heat flux, and we gave that sum's delta function a Gaussian's standard deviation of 0.4 meV, which is four spacings of the lower half of the modes. The modes have Bose–Einstein statistics, and the structure is frozen at every temperature. Anharmonicity, the long free paths of sound waves, any electrons' heat and a film's interfaces are left out.", "known_error": "It usually reads low, and it failed its check on changes. For about 35 chalcogenide glasses and films at room temperature, it gave a median of about 0.75 of the measured value, and 0.6 to 1.15 for eight in ten. Most bulk selenides read about 0.7, as did Ge₂Sb₂Te₅, the best-measured film, while one laboratory's films and two Te-rich glasses mostly read high. It followed the changes among bulk Ge–Ga–Se glasses, but among like tellurides it did worse than assuming none. Other temperatures are unchecked, and many such glasses soften or crystallise below 600 K.", "at_300_k_w_per_m_k": 0.155, "along_x_y_and_z_at_300_k_w_per_m_k": [0.168, 0.144, 0.153], "by_temperature_w_per_m_k": {"100 K": 0.139, "150 K": 0.148, "200 K": 0.152, "250 K": 0.154, "300 K": 0.155, "400 K": 0.156, "500 K": 0.157, "600 K": 0.157}}, "dielectric_response": {"method": "Perturbation theory in r²SCAN+rVV10 by our DFT code, on one shifted k-point, with the ions' part from the harmonic modes at Γ. One soft mode can dominate that part in a cell.", "known_error": "These weren't checked against measurements, and defect levels in a quenched cell's gap can inflate them. In 99 chalcogenide cells the electronic constant was a median 6% above that of a method in VASP, and the static one 9%. In this cell, the program warned that the k-points may be too few for this response.", "electronic_dielectric_constant": 7.98, "static_dielectric_constant": 12.1, "mean_born_charges_e": {"As": 1.8, "Ge": 2.55, "Se": -1.2}}, "run_times": ["r²SCAN+rVV10 relaxation, perturbation theory with a field and Allen–Feldman sums in our DFT code (97 atoms): 807 s on 16 vCPUs (AMD EPYC)."]}